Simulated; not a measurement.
{"formula": "Sc5Co4Ag", "space_group": "P4/mmm", "property": "altermagnetism and spin splitting", "method": {"name": "r²SCAN", "program": "dft", "known_error": "Its classing of a given order agreed with a second analysis for all 137 antiferromagnets in our tests, so it is as sure as the calculated order and structure."}, "notes": ["The remaining notes are on the crystal's structure and ground state.", "r²SCAN puts the magnetic metals Cr, Fe and Co too low in energy beside many of their compounds, so one that has been made can seem unstable, most of all where that element is among its competing phases.", "r²SCAN can give a metal moments that are too large, or that the real one lacks, and can choose the wrong order."], "structure": {"cell": {"a": 3.161, "c": 16.45}, "sites": [["Sc", "1a", 0, 0, 0], ["Sc", "2g", 0, 0, 0.1895], ["Sc", "2g", 0, 0, 0.3783], ["Co", "2h", 0.5, 0.5, 0.0956], ["Co", "2h", 0.5, 0.5, 0.2888], ["Ag", "1d", 0.5, 0.5, 0.5]], "relaxed_in": "r²SCAN", "starting_structure": "a calculated one from the Open Quantum Materials Database"}, "values": {"is_altermagnet": false, "largest_spin_moment_within_a_sphere_μB": 1.26}, "ground_state": {"method": "r²SCAN", "program": "dft", "energy_above_hull_meV_per_atom": 2, "magnetic_order": "antiferromagnetic"}, "notes_on_the_results": {"notes": ["In the calculated order, spins are parallel out to 6.32 Å, and opposed in all of the Co2–Co2 pairs at 6.95 Å and in none of the Co1–Co1 pairs at 7.06 Å. An element's sites are numbered as they come in the structure. The real crystal's pattern can be another.", "It isn't an altermagnet, since a translation takes one spin's atoms to the other's, which makes the two spins' bands the same at every k-point. None of the orders that were searched is one."]}}